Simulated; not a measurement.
{"formula": "Sr3CaO4", "space_group": "Cmmm", "property": "band gap under pressure", "method": {"name": "r²SCAN, from cells of slightly less and more volume with the shape and atoms relaxed, at 0 K", "program": "dft", "known_error": "In our tests of r²SCAN on nine mostly stiff crystals without moments, the gap's dE/d ln V was on average 1.0 eV from the measured one and its dE/dP 7 meV per GPa, though a soft crystal's error per GPa can be many times that."}, "notes": ["The remaining notes are on the crystal's structure and ground state.", "The gap in r²SCAN is typically 20 to 30% too narrow, by our tests."], "caution": "Some of these results are doubtful; see the notes after them.", "values": {"gap_slope_with_pressure_meV_per_GPa": -7.5, "gap_slope_with_log_volume_eV": 0.74, "least_direct_gap_slope_with_log_volume_eV": 0.68, "hydrostatic_bulk_modulus_GPa": 98.1}, "structure": {"cell": {"a": 7.181, "b": 10.146, "c": 3.587}, "sites": [["Sr", "2a", 0, 0, 0], ["Sr", "4f", 0.25, 0.25, 0.5], ["Ca", "2b", 0.5, 0, 0], ["O", "4h", 0.2589, 0, 0.5], ["O", "4i", 0, 0.2551, 0]], "relaxed_in": "r²SCAN", "starting_structure": "a calculated one from the Alexandria database"}, "ground_state": {"method": "r²SCAN", "program": "dft", "energy_above_hull_meV_per_atom": 27, "band_gap_eV": 3.78, "magnetic_order": "none"}, "notes_on_the_results": {"notes": ["With 2% less and more volume (steps of 0.02 in ln V), and the shape and atoms relaxed, the pressure changes by +2.05 and −1.88 GPa, which is a bulk modulus of 98.1 GPa. Each 1% of volume changes a by 0.33%, b by 0.34% and c by 0.33%.", "The r²SCAN gap changes by −16 meV when squeezed and by +13 meV when stretched, so dE/d ln V is 0.74 eV and dE/dP is −7.5 meV per GPa.", "The least direct gap changes by −15 meV when squeezed and by +12 meV when stretched, so its dE/d ln V is 0.68 eV and its dE/dP is −6.9 meV per GPa.", "A slope of under 1 eV in the volume is within the method's error, so even its sign is unsure.", "The remaining notes are on the crystal's structure and ground state.", "Learned potentials relaxed some other structures of this formula and put them higher, and DFT didn't calculate them, so one may still be lower."]}, "run_times": {"this_property": ["r²SCAN relaxation in a fixed cell, 6 runs (8 atoms, 324 k-points): from 5 s (1 step) to 8 s (3 steps) on 16 vCPUs (AMD EPYC), summing to 39 s.", "r²SCAN single point with band energies, 3 runs (8 atoms, 80 k-points, bands at 33 k-points): 8 to 9 s each on 4 vCPUs (AMD EPYC), summing to 25 s.", "Together these used 12 vCPU-minutes."]}}